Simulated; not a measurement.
{"material": "CaPd3O4", "space_group": "Pm-3n (223)", "method": "Plane-wave PAW DFT in our DFT code, on a perfect, fully ordered crystal, which may really be disordered, or stable only at another pressure or temperature. The main method, r²SCAN, relaxed it at 0 K within its space group, and searched its primitive cell for a lower electronic or magnetic state. Its Fermi surface is in r²SCAN, PBEsol, LAK (the meta-GGA of Lebeda, Aschebrock and Kümmel), HSE06 and r²SCAN with spin–orbit coupling, all from that structure and any moments, with no further search. Spin–orbit coupling is left out unless it's named. The interpolated bands were cut into sheets at a row of energies, for a thermal mean at 295 K, and Chambers's formula was summed over the electrons' semiclassical orbits on them, without magnetic breakdown. Except in any section on phonons, the scattering isn't calculated. Every state is assumed to have either the same mean free path λ or the same relaxation time, whose size then cancels from the weak-field Hall coefficient. The Hall tensors for assumed scattering in r²SCAN, PBEsol, LAK and r²SCAN with spin–orbit coupling, at 295 K, and any bands' parts of them, come instead from further runs, in which our own code summed the weak-field limit of Chambers's formula over the sheets' triangles, with no orbits. Those sheets were cut at the usual accuracy. In r²SCAN and r²SCAN with spin–orbit coupling that sum took a denser row of energies, since its terms change sharply with energy.", "definitions": "The Hall tensor R is that of E = (R B) × J, and is negative for electrons. Its mean is a third of its trace. The Hall density is 1/|eR|, from that mean, and counts the carriers only for a single round pocket. ρλ is the resistivity times an equal path, and its mean is that of the mean conductivity. The Hall mobility is the size of the mean R over the mean resistivity, so in an anisotropic metal it mixes directions. It's left out where the anisotropy is extreme, or puts it above the mobility for every choice of axes. The ballistic conductance is per area of the named plane. x lies along a, y in the plane of a and b, and z at right angles to both.", "tests": "Our tests, as shares of a Hall tensor's largest component (or of 0.5e-10 m³/C, if that is more), for assumed scattering: in the main method, finer meshes and sheets moved about 4,000 metals' tensors at 0 K by a median 0.3%, about one in 100 by over 10%, and the worst by 56%. Our own sum over the triangles stands in for the orbits where the usual sheets failed, where ρλ differs over tenfold between directions, or where the tensors at 0 and 295 K lie very far apart. In PBEsol, VASP with BoltzTraP2 repeated 131 cells of up to 8 atoms within a median 2.5% for equal paths and 5% for equal times, though a tenth were over about 20% off, and the worst 73%. The finer settings moved the mean transverse magnetoresistance at 100 T nm by a median 0.3% of itself and up to 20%, where it's over 0.001%. HSE06's k-mesh is twice as coarse as the others', and neither it nor the phonons' meshes were tested.", "lab_check": "Our Hall coefficients missed their lab check, which was fixed beforehand for equal paths. In 15 nonmagnetic compounds at room temperature, two of them silicides and none an aluminide, the main method's differed from the measured ones by a median 59%, with one sign wrong, and 5 of 14 elements' signs were wrong too. For equal times the compounds' differed by 57%, with no sign wrong. With the phonons' own scattering they differed by 39%, with no sign wrong, in the 14 that gave a value. Most of the measurements are of films or were read off figures, and three doubtful ones were left out. Other studies of three of our worst misses, which we looked for only afterwards, differ from those used by up to tenfold and lie nearer to ours, so these figures may overstate our errors up to twofold.", "series": ["Crystals in Pm-3n with 8 O, 6 Pd and 2 X in the primitive cell: Hall coefficients"], "doubts": ["Some of these results are doubtful; see the notes after them."], "with_the_phonons'_scattering": "Its phonons weren't calculated, so its stability is unchecked too.", "Hall_coefficient_at_295_K_for_assumed_scattering_1e-10_m3_C": {"r²SCAN": {"equal_mean_free_paths": -0.386, "equal_relaxation_times": 31.1}, "PBEsol": {"equal_mean_free_paths": -11.2, "equal_relaxation_times": 23.4}, "LAK": {"equal_mean_free_paths": 22.0, "equal_relaxation_times": 39.5}, "r²SCAN with spin–orbit coupling": {"equal_mean_free_paths": -7.27, "equal_relaxation_times": -5.42}}, "no_result": {"HSE06": "It has a gap, or at least no Fermi surface that could be resolved at 0 K."}, "its_mean_for_equal_paths": {"sign": "The methods disagree on its sign.", "range_across_methods_1e-10_m3_C": 33.2, "as_percent_of_their_mean_size": 330.0, "equal_times_give_the_opposite_sign_in": ["r²SCAN", "PBEsol"]}, "from_that_mean": {"LAK": {"sign": "as of holes", "Hall_density_1e22_per_cm3": 0.283, "Hall_density_per_atom": 0.0339, "Hall_mobility_for_each_nm_of_path_cm2_V_s": 1.66}, "r²SCAN with spin–orbit coupling": {"sign": "as of electrons", "Hall_density_1e22_per_cm3": 0.858, "Hall_density_per_atom": 0.103, "Hall_mobility_for_each_nm_of_path_cm2_V_s": 0.538}}, "by_band_in_r²SCAN_for_equal_paths": {"about": "The bands near the Fermi level, upwards in energy, but for those with next to no part. Two that a screw axis sticks together on a face of the zone count as one.", "bands": [{"percent_of_the_conductivity": 9.3, "part_of_the_mean_Hall_coefficient_1e-10_m3_C": 20.9}, {"percent_of_the_conductivity": 42.3, "part_of_the_mean_Hall_coefficient_1e-10_m3_C": 45.9}, {"percent_of_the_conductivity": 48.4, "part_of_the_mean_Hall_coefficient_1e-10_m3_C": -67.2}]}, "magnetoresistance": {"about": "The rise of the resistivity in a field, in % and to no finer than 0.001, for equal paths. It depends only on the field times the path. A mean is over fields and currents along x, y and z. These values have no lab check.", "transverse_mean": {"r²SCAN": {"100 T nm": 4.2, "1000 T nm": 150.0}, "PBEsol": {"100 T nm": 3.7, "1000 T nm": 140.0}, "LAK": {"100 T nm": 4.6, "1000 T nm": 150.0}, "r²SCAN with spin–orbit coupling": {"100 T nm": 4.5, "1000 T nm": 150.0}}, "longitudinal_mean": {"r²SCAN": {"100 T nm": 1.4, "1000 T nm": 20.0}, "PBEsol": {"100 T nm": 1.3, "1000 T nm": 22.0}, "LAK": {"100 T nm": 1.5, "1000 T nm": 18.0}, "r²SCAN with spin–orbit coupling": {"100 T nm": 1.1, "1000 T nm": 16.0}}}, "Fermi_surface": {"r²SCAN": {"rho_lambda_1e-16_ohm_m2": 109.0, "mean_speed_1e5_m_s": 2.15, "ballistic_conductance_1e15_S_m2": {"(001)": 0.0667, "(110)": 0.0688, "(111)": 0.0693}}, "PBEsol": {"rho_lambda_1e-16_ohm_m2": 90.4, "mean_speed_1e5_m_s": 2.22, "ballistic_conductance_1e15_S_m2": {"(001)": 0.0809, "(110)": 0.0831, "(111)": 0.0837}}, "LAK": {"rho_lambda_1e-16_ohm_m2": 133.0, "mean_speed_1e5_m_s": 2.03, "ballistic_conductance_1e15_S_m2": {"(001)": 0.0547, "(110)": 0.0566, "(111)": 0.0567}}, "r²SCAN with spin–orbit coupling": {"rho_lambda_1e-16_ohm_m2": 135.0, "mean_speed_1e5_m_s": 1.85, "ballistic_conductance_1e15_S_m2": {"(001)": 0.0552, "(110)": 0.0551, "(111)": 0.0557}}}, "at_0_K": {"Hall_coefficient_1e-10_m3_C": {"r²SCAN": {"equal_mean_free_paths": -105.0, "equal_relaxation_times": -17.6}, "PBEsol": {"equal_mean_free_paths": -77.1, "equal_relaxation_times": -8.67}, "LAK": {"equal_mean_free_paths": -155.0, "equal_relaxation_times": -32.6}, "HSE06": "It has a gap, or at least no Fermi surface that could be resolved at 0 K.", "r²SCAN with spin–orbit coupling": {"equal_mean_free_paths": -196.0, "equal_relaxation_times": -198.0}}, "largest_change_of_a_component_with_finer_meshes_and_sheets_in_r²SCAN": {"equal_mean_free_paths": {"1e-10_m3_C": 0.2, "percent_of_the_largest_component": 0.2}, "equal_relaxation_times": {"1e-10_m3_C": 0.14, "percent_of_the_largest_component": 0.8}}}, "copper_calculated_likewise": {"Hall_coefficient_at_295_K_1e-10_m3_C": {"with_the_phonons'_scattering": {"r²SCAN": -0.399, "PBEsol": -0.389, "RPBE": -0.477}, "equal_mean_free_paths": {"r²SCAN": -0.357, "PBEsol": -0.358, "LAK": -0.35, "HSE06": -0.375}, "equal_relaxation_times": {"r²SCAN": -0.452, "PBEsol": -0.453, "LAK": -0.444, "HSE06": -0.472}}, "transverse_magnetoresistance_at_100_T_nm_percent": {"r²SCAN": 0.027, "PBEsol": 0.027, "LAK": 0.027, "HSE06": 0.028}}, "structure_in_r²SCAN": {"conventional_cell": {"lengths_A": [5.7609, 5.7609, 5.7609], "angles_deg": [90.0, 90.0, 90.0]}, "primitive_vectors_A": [[5.7609, 0.0, 0.0], [0.0, 5.7609, 0.0], [0.0, 0.0, 5.7609]], "fractional_sites": [["Ca", 0.0, 0.0, 0.0], ["Ca", 0.5, 0.5, 0.5], ["Pd", 0.25, 0.0, 0.5], ["Pd", 0.75, 0.0, 0.5], ["Pd", 0.5, 0.25, 0.0], ["Pd", 0.5, 0.75, 0.0], ["Pd", 0.0, 0.5, 0.25], ["Pd", 0.0, 0.5, 0.75], ["O", 0.25, 0.25, 0.25], ["O", 0.75, 0.75, 0.25], ["O", 0.75, 0.25, 0.75], ["O", 0.25, 0.75, 0.75], ["O", 0.75, 0.75, 0.75], ["O", 0.25, 0.25, 0.75], ["O", 0.25, 0.75, 0.25], ["O", 0.75, 0.25, 0.25]]}, "notes_on_the_results": {"doubts": ["It has a gap, or nearly one, in HSE06, so it may be no metal. A hybrid's coarse mesh can open a false gap.", "The mean Hall coefficient's sign depends on the scattering: r²SCAN's for equal paths is the opposite of that for equal times, and so may be wrong.", "In r²SCAN its bands' parts of the mean Hall coefficient for equal paths nearly cancel, so unequal scattering could change even its sign.", "In PBEsol and LAK the Hall tensor's terms change sharply with energy, which our row of energies may not resolve, so at 295 K it may be 10% off or more."]}, "run_times": ["r²SCAN relaxation of the crystal, with a search for lower electronic states, in our DFT code (16 atoms): 84 s on 32 vCPUs (Intel Xeon).", "r²SCAN Fermi sheets at 295 K, with their orbits in a magnetic field, in our DFT code (16 atoms): 181 s on 16 vCPUs (Intel Xeon).", "r²SCAN Fermi sheets at 0 K, with their orbits in a magnetic field, in our DFT code, 2 runs (16 atoms): 32 to 35 s each on 16 vCPUs (Intel Xeon).", "PBEsol Fermi sheets at 295 K, with their orbits in a magnetic field, in our DFT code (16 atoms): 74 s on 16 vCPUs (Intel Xeon).", "PBEsol Fermi sheets at 0 K, with their orbits in a magnetic field, in our DFT code (16 atoms): 17 s on 16 vCPUs (AMD EPYC).", "LAK Fermi sheets at 295 K, with their orbits in a magnetic field, in our DFT code (16 atoms): 177 s on 16 vCPUs (AMD EPYC 9755).", "LAK Fermi sheets at 0 K, with their orbits in a magnetic field, in our DFT code (16 atoms): 38 s on 16 vCPUs (Intel Xeon).", "HSE06 Fermi sheets at 295 K, with their orbits in a magnetic field, in our DFT code (16 atoms): 223 s on 16 vCPUs (Intel Xeon).", "HSE06 Fermi sheets at 0 K, with their orbits in a magnetic field, in our DFT code (16 atoms): 261 s on 16 vCPUs (Intel Xeon).", "r²SCAN with spin–orbit coupling Fermi sheets at 295 K, with their orbits in a magnetic field, in our DFT code (16 atoms): 130 s on 16 vCPUs (Intel Xeon).", "r²SCAN with spin–orbit coupling Fermi sheets at 0 K, with their orbits in a magnetic field, in our DFT code (16 atoms): 38 s on 16 vCPUs (AMD EPYC).", "r²SCAN Fermi sheets at 295 K, for the sum over their triangles, in our DFT code, 2 runs (16 atoms): 74 to 142 s each on 16 vCPUs (AMD EPYC, Intel Xeon).", "PBEsol Fermi sheets at 295 K, for the sum over their triangles, in our DFT code (16 atoms): 34 s on 16 vCPUs (AMD EPYC).", "LAK Fermi sheets at 295 K, for the sum over their triangles, in our DFT code (16 atoms): 69 s on 16 vCPUs (AMD EPYC).", "r²SCAN with spin–orbit coupling Fermi sheets at 295 K, for the sum over their triangles, in our DFT code, 2 runs (16 atoms): 443 to 589 s each on 16 vCPUs (AMD EPYC, Intel Xeon)."]}